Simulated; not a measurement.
{"formula": "Sr2CaO3", "space_group": "Fddd", "property": "electric field gradients and quadrupole couplings", "method": {"name": "r²SCAN", "program": "dft", "known_error": "In our tests on 74 crystals, 83 quadrupole couplings of various elements lay typically 10% from the measured ones, and within 25% four times in five, though small ones can be far off."}, "notes": ["The gradients are for atoms at rest. Vzz is the tensor's principal value of largest size. A coupling is the size of eQVzz/h, for the isotope's tabulated quadrupole moment Q (Stone, IAEA, INDC(NDS)-0833, 2021). A site's number counts its element's sites in the structure's order.", "The remaining notes are on the crystal's structure and ground state.", "The gap in r²SCAN is typically 20 to 30% too narrow, by our tests."], "caution": "Some of these results are doubtful; see the notes after them.", "structure": {"origin_choice": 2, "cell": {"a": 7.134, "b": 10.085, "c": 21.387}, "sites": [["Sr", "16g", 0.125, 0.125, 0.041], ["Sr", "16g", 0.125, 0.125, 0.3761], ["Ca", "16g", 0.125, 0.125, 0.5419], ["O", "16e", 0.386, 0.125, 0.125], ["O", "32h", 0.1197, 0.3693, 0.7109]], "relaxed_in": "r²SCAN", "starting_structure": "a calculated one from the Alexandria database"}, "values": {"sites": {"Sr1": {"Vzz_1e21_V_per_m2": -3.06, "asymmetry": 0.34, "isotope": "87Sr", "quadrupole_coupling_size_MHz": 22.6, "highest_NQR_line_MHz": 3.73}, "Sr2": {"Vzz_1e21_V_per_m2": 3.27, "asymmetry": 0.91, "isotope": "87Sr", "quadrupole_coupling_size_MHz": 24.1, "highest_NQR_line_MHz": 3.74}, "Ca": {"Vzz_1e21_V_per_m2": 0.55, "asymmetry": 0.06, "isotope": "43Ca", "quadrupole_coupling_size_MHz": 0.546, "highest_NQR_line_MHz": 0.117}, "O1": {"Vzz_1e21_V_per_m2": -1.15, "asymmetry": 0.23, "Vzz_axis": "towards a neighbouring Sr", "isotope": "17O", "quadrupole_coupling_size_MHz": 0.71, "highest_NQR_line_MHz": 0.211}, "O2": {"Vzz_1e21_V_per_m2": -1.16, "asymmetry": 0.04, "Vzz_axis": "towards a neighbouring Sr", "isotope": "17O", "quadrupole_coupling_size_MHz": 0.718, "highest_NQR_line_MHz": 0.215}}}, "ground_state": {"method": "r²SCAN", "program": "dft", "energy_above_hull_meV_per_atom": 26, "magnetic_order": "none"}, "notes_on_the_results": {"notes": ["By Löwdin's projections, O1's p orbital along the axis of Vzz holds 1.69 electrons, and the two across it 1.67 each on average; O2's p orbital along the axis of Vzz holds 1.69 electrons, and the two across it 1.67 each on average. These counts move charge from anions to cations, so they compare only between sites with like neighbours, and to about 0.03 electron. In our tests an imbalance of under 0.2 electron followed the gradient poorly.", "Where the asymmetry is near 1, Vzz's sign and axis say little."]}, "run_times": {"this_property": ["r²SCAN single point with electric field gradients (24 atoms, 96 k-points): 38 s on 4 vCPUs (Intel Xeon).", "r²SCAN single point (24 atoms, 96 k-points): 30 s on 4 vCPUs (AMD EPYC).", "Together these used 4.5 vCPU-minutes."]}}